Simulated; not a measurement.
{"formula": "NbRh2Pd", "space_group": "P4/mmm", "property": "optical response and colour of a metal", "method": {"name": "r²SCAN", "program": "dft", "known_error": "In our tests on 21 metals, its reflectance near 633 nm missed the measured one by 4 percentage points in the median, but by 19 to 28 in copper, TiN and AuAl₂, and in an earlier test by 38 in VN."}, "notes": ["The spectrum is that of independent particles, without local fields or spin–orbit coupling. The free electrons' damping isn't calculated, but taken as 0.1 eV. The transitions between bands are smeared by 0.1 eV, and their lifetimes, which would smooth peaks and dips, are left out.", "A reflectance is a flat surface's at normal incidence, and the colour is that of its mirror reflection in daylight. They and ε are means over polarisations. The film is free-standing and has that mean ε, and the sunlight is AM1.5G. The sphere is far smaller than the wavelength, and a value for a range is a mean over photon energy.", "The lowest plasmon is taken as the first energy at which ε₁ rises through zero with an ε₂ under 2, or under 5 if that zero is sharp. The strongest peak of energy loss can lie far higher. Over 8 eV ε₁ often grazes zero, so the plasmon can be many eV wide, and another zero could have counted. Its energy hasn't been tested against measurement."], "structure": {"cell": {"a": 3.94, "c": 3.79}, "sites": [["Nb", "1a", 0, 0, 0], ["Rh", "2e", 0, 0.5, 0.5], ["Pd", "1c", 0.5, 0.5, 0]], "relaxed_in": "r²SCAN", "starting_structure": "a calculated one from the Alexandria database"}, "values": {"unscreened_plasma_energy_of_free_electrons_eV": 4.78, "least_unscreened_plasma_energy_over_polarisations_eV": 4.64, "polarisation_of_plasmon_and_onset": "none, as they are those of the mean ε", "lowest_plasmon_eV": 9.49, "interband_onset_eV": null, "reflectance_percent": {"450 nm": 65, "550 nm": 65, "633 nm": 63, "650 nm": 64}, "permittivity_at_633_nm": {"ε1": 7.6, "ε2": 43}, "interband_ε2": {"0.5 eV": 21, "0.75 eV": 38, "1 eV": 35, "1.25 eV": 38, "1.5 eV": 43, "2 eV": 42, "3 eV": 36, "5 eV": 7.2}, "colour_CIELAB": {"L*": 84, "a*": -1, "b*": -1, "C*": 1}, "sunlight_absorbed_by_an_opaque_piece_percent": 36, "daylight_through_a_10_nm_film_percent": 8, "width_of_hyperbolic_range_eV": 0.0, "absorption_of_a_small_sphere_in_water_um2_per_um3": {"400 to 700 nm": 6.3, "700 to 1350 nm": 2.4}, "mean_interband_ε2_from_800_to_2500_nm": 36}, "ground_state": {"method": "r²SCAN", "program": "dft", "energy_above_hull_meV_per_atom": 46, "magnetic_order": "none"}, "notes_on_the_results": {"notes": ["The free electrons' plasma energy is 4.78 eV (4.8 across c and 4.6 along c). The mean ε₁ first rises through zero at 0.60 eV, but with an ε₂ of 40 that is too damped to count as a plasmon. The lowest zero that is sharp, or has little loss, is the plasmon at 9.49 eV.", "Up to 8 eV, the mean ε₂ of the transitions between bands has a local peak of 57 at 1.7 eV. It is already over 1 at 0.3 eV, the lowest energy that is looked at, so no onset is given. A clear window, in which it stays under 1 just above the plasmon, is looked for only where the plasmon lies under 5 eV.", "The absorption of a small sphere of it in water has no strong, clear peak between 0.5 and 5 eV, but rises to 49 μm² per μm³ by 5 eV. The sphere's plasmon needs ε₁ near −3.5 and a small ε₂.", "From 2.28 eV to 2.48 eV, ε₁ is negative for one polarisation and positive for another. But to count as hyperbolic it has to be larger in size than ε₂ in both, and no such range is 0.05 eV wide. Within that stretch it comes nearest at 2.32 eV, where ε is 2.9 + 40i across c and −5.4 + 59i along c."]}, "run_times": {"this_property": ["r²SCAN single point with independent-particle optics (4 atoms, 972 k-points, 73 bands, k·p interpolation between the k-points): 61 s on 4 vCPUs (AMD EPYC)."]}}